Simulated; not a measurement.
{"formula": "ThPd2Ge2", "space_group": "I4/mmm", "property": "orbital make-up of the electronic states", "method": {"name": "r²SCAN, with Löwdin's projections of the states", "program": "our DFT code", "known_error": "In our tests on 61 crystals, our DFT code and VASP agreed within 0.05 eV on a centre and 1 point on a share nine times in ten, but another choice of orbitals often changes a share by 10 to 60% of itself, and typically moves a centre by 0.1 eV, or by 0.3 for an early metal's d and 0.7 for a metal's p."}, "notes": ["Our DFT code projects the states on free atoms' orbitals, made orthogonal by Löwdin's method, and our own script averages over energy, so counts and shares are approximate.", "A shell's centre is the mean energy of the middle 80% of its filled states, over all its element's atoms, and its marks are the means around their 10% and 90% points. Its count includes its share of the bonds, so a formally empty shell has one too.", "Energies are from the Fermi level, and states are counted down to −12 eV, or −17 for Th 6d, Ge 4s and Ge 4p. A shell may have gaps between its marks, so its centre is a mean and needn't be a level. Weight in a distant band can pull a mark far out, and the centre too.", "Densities of states are of both spins, and are converged to about 5%, except beside narrow peaks and in dips. Those at the Fermi level are averaged over about 0.1 eV, so beside a steep edge they take in its tail.", "The rest of the states lies in shells that aren't named, such as most elements' outer s, or in no orbital, as between the atoms. Most metals' empty p shells aren't projected on, so their neighbours' counts and shares take in part of that weight.", "The d shell of Th is wide enough to take in part of the neighbours' states, so its weight in the filled states and at the Fermi level can be too high.", "The f shell of Th is empty in the free atom, so its count is mixed in from other states, and its weight in the filled states and at the Fermi level depends much on the projection.", "These states are calculated without spin–orbit coupling, which would split Th 5f and Th 6d."], "caution": "The crystal's structure or ground state is in some doubt; see the notes after the results.", "values": {"filled_shells": {"Th 6d": {"electrons_per_atom": 2.7, "centre_eV": -2.65, "lower_mark_eV": -7.7, "upper_mark_eV": -0.4}, "Th 5f": {"electrons_per_atom": 0.5, "centre_eV": -2.02, "lower_mark_eV": -5.4, "upper_mark_eV": -0.2}, "Pd 4d": {"electrons_per_atom": 9.2, "centre_eV": -3.55, "lower_mark_eV": -5.1, "upper_mark_eV": -1.6}, "Ge 4s": {"electrons_per_atom": 1.3, "centre_eV": -9.23, "lower_mark_eV": -10.8, "upper_mark_eV": -3.8}, "Ge 4p": {"electrons_per_atom": 2.8, "centre_eV": -3.44, "lower_mark_eV": -6.3, "upper_mark_eV": -0.7}}, "states_at_the_fermi_level_per_eV_per_atom": 0.42, "mean_states_per_eV_per_atom_in_ranges_from_the_fermi_level": {"−1.5 to 0 eV": 0.65, "−0.3 to 0 eV": 0.45, "0 to 0.3 eV": 0.42, "0 to 1.5 eV": 0.39}, "shares_at_the_fermi_level_percent": {"Ge 4p": 27, "Th 6d": 26, "Pd 4d": 24, "Th 5f": 13, "Ge 4s": 4, "the rest": 7}, "states_at_the_fermi_level_per_eV_per_atom_of_its_element": {"Th 6d": 0.54, "Th 5f": 0.27, "Pd 4d": 0.25, "Ge 4s": 0.043, "Ge 4p": 0.28}}, "structure": {"cell": {"a": 4.317, "c": 10.161}, "sites": [["Th", "2a", 0, 0, 0], ["Pd", "4d", 0, 0.5, 0.25], ["Ge", "4e", 0, 0, 0.3789]], "relaxed_in": "r²SCAN", "starting_structure": "a calculated one from the Materials Project"}, "ground_state": {"method": "r²SCAN", "program": "our DFT code", "energy_above_hull_meV_per_atom": 0, "magnetic_order": "none"}, "notes_on_the_results": {"notes": ["Within 1.5 eV of the Fermi level the density of states, per eV and atom and averaged over about 0.1 eV, is highest (1.23) at −0.80 eV. It stays above half of that from −1.08 to −0.43 eV. Within 1.5 eV of the Fermi level it is lowest (0.26) at +0.80 eV.", "The remaining notes are on the crystal's structure and ground state.", "Learned potentials relaxed some other structures of this formula and put them higher, and DFT didn't calculate them, so one may still be lower."]}, "run_times": {"this_property": ["Our DFT code, r²SCAN single point with density of states (5 atoms, 9×9×9 k-mesh, 17×17×17 k-mesh for the density of states): 36 s on 4 vCPUs (AMD EPYC)."]}}